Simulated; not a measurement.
{"formula": "YNiGa4", "space_group": "Cmcm", "property": "relaxed structure and formation energy", "method": {"name": "r²SCAN", "program": "dft", "known_error": "On alloys and other crystals with few anions or none in our tests, it missed measured formation enthalpies by 0.05 eV per atom and volumes by 1.5% on average."}, "notes": ["A learned potential took the relaxation's first steps, and DFT finished it. No distortion of lower symmetry was looked for, except any that an order of spins or orbitals brings, so the crystal may be unstable against one.", "The hull is built from a list of measured and predicted phases of these elements, in the same method. Most of those were relaxed by a learned potential and then loosely by DFT, which in a few left the potential's cell as it was.", "In our tests the cohesive energies of 22 transition metals missed by 0.4 eV per atom on average, and a compound carries its elements' errors in proportion.", "The states at the Fermi level are averaged over about 0.1 eV.", "A label such as Ga1 counts that element's sites, in the structure's order.", "Our list of phases has no other structure of this formula, so none was compared."], "values": {"formation_energy_eV_per_atom": -0.565, "energy_above_hull_meV_per_atom": 8, "cohesive_energy_eV_per_atom": 3.92, "band_gap_eV": 0.0, "states_at_fermi_level_per_eV_per_atom": 0.3, "unenhanced_sommerfeld_coefficient_mJ_per_K2_per_mol_of_atoms": 0.7, "density_g_per_cm3": 7.02, "volume_Å3_per_atom": 16.81, "magnetic_order": "none", "dimensions_of_bonding": 3, "is_polar": false, "nearest_neighbours_Å": {"Ni–Ga": 2.32, "Ga–Ga": 2.59, "Y–Ga": 2.89}, "neighbours": {"Y": "13 Ga at 2.89 to 3.35 Å and 2 Ni at 3.13 Å", "Ni": "7 Ga (1 at 2.32, 2 at 2.40 and 4 at 2.47 Å) and 2 Y at 3.13 Å", "Ga1": "8 Ga (4 at 2.83, 2 at 2.85 and 2 at 3.27 Å) and 4 Y at 3.17 Å [distorted cuboctahedron]", "Ga2": "1 Ni at 2.32 Å, 8 Ga (4 at 2.83 and 4 at 2.97 Å) and 3 Y (1 at 2.89 and 2 at 3.35 Å) [distorted cuboctahedron]", "Ga3": "3 Ni (1 at 2.40 and 2 at 2.47 Å), 6 Ga at 2.59 to 2.97 Å and 3 Y (2 at 3.02 and 1 at 3.23 Å)"}, "shortest_distances_of_other_pairs_Å": {"Ni–Ni": 3.93}, "lowest_mixture_of_other_formulas": [{"formula": "Y3NiGa10", "space_group": "Pmmm", "share_of_atoms": 0.467, "formation_energy_eV_per_atom": -0.592, "structure_is_by_analogy": true}, {"formula": "Ni2Ga3", "space_group": "P-3m1", "share_of_atoms": 0.333, "formation_energy_eV_per_atom": -0.426, "structure_is_from": "the Materials Project"}, {"formula": "YGa2", "space_group": "P6/mmm", "share_of_atoms": 0.2, "formation_energy_eV_per_atom": -0.773, "structure_is_from": "the Materials Project"}], "energy_above_that_mixture_meV_per_atom": 8}, "structure": {"cell": {"a": 4.06, "b": 15.186, "c": 6.542}, "sites": [["Y", "4c", 0, 0.3816, 0.25], ["Ni", "4c", 0, 0.7243, 0.25], ["Ga", "4a", 0, 0, 0], ["Ga", "4c", 0, 0.5718, 0.25], ["Ga", "8f", 0, 0.1865, 0.0523]], "relaxed_in": "r²SCAN", "before_relaxation": {"source": "a calculated one from the Materials Project", "space_group": "Cmcm", "cell": {"a": 4.076, "b": 15.189, "c": 6.52}, "sites": [["Y", "4c", 0, 0.3813, 0.25], ["Ni", "4c", 0, 0.7239, 0.25], ["Ga", "4a", 0, 0, 0], ["Ga", "4c", 0, 0.5714, 0.25], ["Ga", "8f", 0, 0.1864, 0.0521]]}}, "notes_on_the_results": {"notes": ["The formation energy is relative to hcp Y (ferromagnetic in r²SCAN, unlike the real metal; the moments lower it by about 40 meV per atom), ferromagnetic fcc Ni and α-Ga.", "The relaxed crystal is itself among the listed phases, one from the Materials Project, and the Materials Project or the COD lists a sample in its space group.", "No lower state came from starting with parallel or opposed spins."]}, "run_times": {"relaxation_and_ground_state": ["r²SCAN single point, 6 runs (12 atoms): from 8 s (192 k-points, light settings) to 2.7 min (162 k-points, spin-polarised, light settings) on 4 vCPUs, summing to 5.5 min.", "r²SCAN single point, 2 runs (12 atoms, 162 k-points, light settings): 2 s and 6 s (spin-polarised) on one H100 GPU.", "r²SCAN single point, 5 runs: from 8 s (12 atoms, 480 k-points) to 55 s (24 atoms, 96 k-points, spin-polarised, light settings) on 16 vCPUs, summing to 2.8 min.", "r²SCAN relaxation (12 atoms, 200 k-points, 5 steps): 7 s on one H100 GPU.", "r²SCAN relaxation (12 atoms, 480 k-points, 4 steps): 47 s on 16 vCPUs (AMD EPYC).", "r²SCAN single point with band energies (12 atoms, 240 k-points, bands at 217 k-points): 16 s on 16 vCPUs (AMD EPYC).", "Together these used 84 vCPU-minutes and 16 s of an H100."]}}